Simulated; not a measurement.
{"formula": "Sr2Pd12Si7", "space_group": "P-6", "property": "optical response and colour of a metal", "method": {"name": "r²SCAN", "program": "dft", "known_error": "In our tests on 21 metals, its reflectance near 633 nm missed the measured one by 4 percentage points in the median, but by 19 to 28 in copper, TiN and AuAl₂, and in an earlier test by 38 in VN."}, "notes": ["The spectrum is that of independent particles, without local fields or spin–orbit coupling. The free electrons' damping isn't calculated, but taken as 0.1 eV. The transitions between bands are smeared by 0.1 eV, and their lifetimes, which would smooth peaks and dips, are left out.", "A reflectance is a flat surface's at normal incidence, and the colour is that of its mirror reflection in daylight. They and ε are means over polarisations. The film is free-standing and has that mean ε, and the sunlight is AM1.5G. The sphere is far smaller than the wavelength, and a value for a range is a mean over photon energy.", "The lowest plasmon is taken as the first energy at which ε₁ rises through zero with an ε₂ under 2, or under 5 if that zero is sharp. The strongest peak of energy loss can lie far higher. Over 8 eV ε₁ often grazes zero, so the plasmon can be many eV wide, and another zero could have counted. Its energy hasn't been tested against measurement."], "values": {"unscreened_plasma_energy_of_free_electrons_eV": 2.75, "least_unscreened_plasma_energy_over_polarisations_eV": 2.44, "polarisation_of_plasmon_and_onset": "along c", "lowest_plasmon_eV": 16.27, "interband_onset_eV": null, "reflectance_percent": {"450 nm": 48, "550 nm": 53, "633 nm": 60, "650 nm": 61}, "permittivity_at_633_nm": {"ε1": -6.4, "ε2": 17}, "interband_ε2": {"0.5 eV": 81, "0.75 eV": 56, "1 eV": 46, "1.25 eV": 31, "1.5 eV": 22, "2 eV": 16, "3 eV": 11, "5 eV": 6.3}, "plasmonic_quality_−ε1/ε2_at_633_nm": 0.38, "colour_CIELAB": {"L*": 78, "a*": 3, "b*": 6, "C*": 6}, "sunlight_absorbed_by_an_opaque_piece_percent": 40, "daylight_through_a_10_nm_film_percent": 31, "width_of_hyperbolic_range_eV": 0.0, "absorption_of_a_small_sphere_in_water_um2_per_um3": {"400 to 700 nm": 21, "700 to 1350 nm": 5.1}, "mean_interband_ε2_from_800_to_2500_nm": 45}, "structure": {"cell": {"a": 10.025, "c": 3.869}, "sites": [["Sr", "1a", 0, 0, 0], ["Sr", "1d", "1/3", "2/3", 0.5], ["Pd", "3j", 0.1044, 0.3943, 0], ["Pd", "3j", 0.3972, 0.2146, 0], ["Pd", "3k", 0.0488, 0.7689, 0.5], ["Pd", "3k", 0.5351, 0.1013, 0.5], ["Si", "1e", "2/3", "1/3", 0], ["Si", "3j", 0.0664, 0.6208, 0], ["Si", "3k", 0.2682, 0.0413, 0.5]], "relaxed_in": "r²SCAN", "starting_structure": "a calculated one from the Alexandria database"}, "ground_state": {"method": "r²SCAN", "program": "dft", "energy_above_hull_meV_per_atom": 12, "magnetic_order": "none"}, "notes_on_the_results": {"notes": ["The free electrons' plasma energy is 2.75 eV (2.4 across c and 3.3 along c). The plasmon is given for light polarised along c, where the crystal conducts best. That polarisation's ε₁ first rises through zero at 3.46 eV, but with an ε₂ of 7.6 that is too damped to count as a plasmon. The lowest zero that is sharp, or has little loss, is the plasmon at 16.27 eV.", "For light polarised along c, the ε₂ of the transitions between bands is already over 1 at 0.3 eV, the lowest energy that is looked at, so no onset is given. A clear window, in which it stays under 1 just above the plasmon, is looked for only where the plasmon lies under 5 eV.", "At 633 nm, depending on the polarisation, it reflects 59% across c and 62% along c, a contrast of 4 points by the unrounded values.", "The absorption of a small sphere of it in water has no strong, clear peak between 0.5 and 5 eV, but rises to 56 μm² per μm³ by 5 eV. The sphere's plasmon needs ε₁ near −3.5 and a small ε₂.", "From 5.22 eV to 5.76 eV, ε₁ is negative for one polarisation and positive for another, and that is the widest of several such stretches. But to count as hyperbolic it has to be larger in size than ε₂ in both, and no such range is 0.05 eV wide. Within that stretch it comes nearest at 5.52 eV, where ε is 1.3 + 6.2i across c and −0.22 + 5.7i along c."]}, "run_times": {"this_property": ["r²SCAN single point with independent-particle optics (21 atoms, 275 k-points, 305 bands, k·p interpolation between the k-points): 98 s on 16 vCPUs (AMD EPYC)."]}}